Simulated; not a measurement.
{"formula": "HfFe", "space_group": "Pm-3m", "property": "magnetocrystalline anisotropy and orbital moments", "method": {"name": "r²SCAN with spin–orbit coupling, in the projected form, by second variation, summed by tetrahedra", "program": "dft", "known_error": "On 20 ferromagnetic metals in our tests, given their measured structures and orders, it had the measured easy direction for 16 and the anisotropy constant within a factor of two for 10, but another order can reverse its sign. r²SCAN has no unique form for spins that can tilt. On 60 random magnets with small cells, in the DFT code but with smearing, older PAW data and coarser k-meshes, the spin–orbit part in its multicollinear form, which we trust less, differed from the projected form's by a median of 21%, and had the other sign for 6. In the projected form, second variation came within 10% of self-consistent runs for 56 of the 58 of those that had both."}, "notes": ["With so heavy an element, second variation can be a third off a self-consistent result.", "The anisotropy is for 0 K, and includes the dipolar energy. We haven't tested the orbital moments against measurements.", "The remaining notes are on the crystal's structure and ground state.", "r²SCAN puts the magnetic metals Cr, Fe and Co too low in energy beside many of their compounds, so one that has been made can seem unstable, most of all where that element is among its competing phases."], "caution": "The crystal's structure or ground state is in some doubt; see the notes after the results.", "structure": {"cell": {"a": 3.133}, "sites": [["Hf", "1a", 0, 0, 0], ["Fe", "1b", 0.5, 0.5, 0.5]], "relaxed_in": "r²SCAN", "starting_structure": "a calculated one, made by putting other elements into a structure from the Materials Project or the Crystallography Open Database and relaxing it with the learned potential PET-OMat"}, "values": {"anisotropy_constant_MJ_per_m3": 1.29, "anisotropy_energy_meV_per_magnetic_atom": 0.25, "easy_axis": "c", "direction_is_clear_of_the_k_point_error": true, "orbital_moments_μB": {"spins along c": {"Fe": 0.004}, "spins along a": {"Fe": 0.004}}}, "ground_state": {"method": "r²SCAN", "program": "dft", "energy_above_hull_meV_per_atom": 61, "magnetic_order": "antiferromagnetic"}, "notes_on_the_results": {"notes": ["In the calculated order, spins are opposed in 1/3 of the Fe–Fe pairs at 3.13 Å and in 2/3 at 4.43 Å. The real crystal's pattern can be another.", "Spin–orbit coupling is added to the collinear state by second variation. In r²SCAN the spin moments within atomic spheres are Fe ±0.95 μB.", "The easy axis is c. Spins at right angles to it, along a, cost 0.248 meV per magnetic atom more, so K = 1.29 MJ/m³, to within about 0.02 from the k-points and how they are summed. The order has less symmetry than the crystal, and this is for the domain whose spins are reversed by the shortest step along c and kept by that along a.", "In meV per magnetic atom, the energy along a less that along c is made of +0.249 from spin–orbit coupling in second variation with smearing, +0.006 from removing the smearing and −0.006 from the dipolar fields between the atoms (without a sample's shape). Half the change in each element's spin–orbit energy is Hf +0.184, Fe +0.060. That splits what two elements cause together equally between them, and would add up to the first part if second order were exact.", "Orbital moments are means over a site's atoms, projected on orthogonalised (Löwdin) atomic orbitals, in second variation, and positive where parallel to the atom's spin.", "The dipolar part is summed over the spin density of the run without spin–orbit coupling. It leaves out each atom's field on itself, taking an atom to be all the points that lie nearest to it. With touching spheres as the atoms, it would be −0.005 meV per magnetic atom, in place of −0.006.", "In its projected form, r²SCAN sees the spin density only along the direction that is being tested, so a tilt of the spins away from that direction has no exchange field.", "The finest k-mesh has 15,552 points. The directions' energies are summed on it by tetrahedra, which have no smearing but converge more slowly with the k-mesh. The density, the spin and orbital moments and the elements' shares have a Gaussian smearing of 0.1 eV. The PAW data and the cutoff, of 561 eV, are the defaults of the DFT code.", "The remaining notes are on the crystal's structure and ground state.", "Learned potentials relaxed some other structures of this formula and put them higher, and DFT didn't calculate them, so one may still be lower.", "DFT often gives a metal weak moments that the real one lacks, so this one's may not be real.", "In its magnetic order, a distortion strains the crystal by up to 0.6%, which is averaged out in the structure that is given."]}, "run_times": {"this_property": ["r²SCAN single point (4 atoms, 576 k-points, spin-polarised): 10 s on 4 vCPUs (Intel Xeon).", "NumPy and SciPy, dipolar sum over the spin density: 1 s on 4 vCPUs (Intel Xeon).", "r²SCAN single point with force-theorem magnetic anisotropy, continued from the converged state, 2 runs (4 atoms, 576 k-points, spin-polarised): 70 s (4,608-point k-mesh for the non-self-consistent bands) and 2.4 min (15,552-point k-mesh for the non-self-consistent bands) on 4 vCPUs (Intel Xeon).", "Together these used 15 vCPU-minutes."]}}